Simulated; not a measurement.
{"formula": "CsK2Pb2Br7", "space_group": "Imm2", "property": "orbital make-up of the electronic states", "method": {"name": "r²SCAN+rVV10, with Löwdin's projections of the states", "program": "our DFT code", "known_error": "In our tests on 61 crystals, our DFT code and VASP agreed within 0.05 eV on a centre and 1 point on a share nine times in ten, but another choice of orbitals often changes a share by 10 to 60% of itself, and typically moves a centre by 0.1 eV, or by 0.3 for an early metal's d and 0.7 for a metal's p."}, "notes": ["Our DFT code projects the states on free atoms' orbitals, made orthogonal by Löwdin's method, and our own script averages over energy, so counts and shares are approximate.", "A shell's centre is the mean energy of the middle 80% of its filled states, over all its element's atoms, and its marks are the means around their 10% and 90% points. Its count includes its share of the bonds, so a formally empty shell has one too.", "Energies are from the valence-band top, and states are counted down to −17 eV. A shell may have gaps between its marks, so its centre is a mean and needn't be a level. Weight in a distant band can pull a mark far out, and the centre too.", "The shares of the highest filled and the lowest empty state are means over any states that are degenerate with them. Those within 0.3 eV can differ, since a flatter band nearby can outweigh that state.", "The rest of the states lies in shells that aren't named, such as most elements' outer s, or in no orbital, as between the atoms. Most metals' empty p shells aren't projected on, so their neighbours' counts and shares take in part of that weight.", "The empty d shell of Cs isn't projected on, so the other atoms' shares take in part of that weight.", "These states are calculated without spin–orbit coupling, which would split Br 4p, Cs 5p and Pb 6p.", "The remaining notes are on the crystal's structure and ground state.", "Without spin–orbit coupling, the gap in r²SCAN+rVV10 of a halide of Tl or Pb is typically about 10% too narrow.", "With spin–orbit coupling a gap in r²SCAN+rVV10 is usually too narrow, so it needn't be nearer the real one than the gap without."], "caution": "The crystal's structure or ground state is in some doubt; see the notes after the results.", "structure": {"cell": {"a": 6.136, "b": 24.249, "c": 6.173}, "sites": [["Cs", "2a", 0, 0, 0], ["K", "4d", 0, 0.2512, 0.4759], ["Pb", "4d", 0, 0.3816, 0.9811], ["Br", "2b", 0, 0.5, 0.9252], ["Br", "4d", 0, 0.1138, 0.4728], ["Br", "4d", 0, 0.2563, 0.9761], ["Br", "4d", 0, 0.3881, 0.4551]], "relaxed_in": "r²SCAN+rVV10", "starting_structure": "a calculated one from the Alexandria database"}, "values": {"filled_shells": {"Cs 5p": {"electrons_per_atom": 6.0, "centre_eV": -7.46, "lower_mark_eV": -7.5, "upper_mark_eV": -7.4}, "K 3p": {"electrons_per_atom": 6.0, "centre_eV": -12.4, "lower_mark_eV": -12.6, "upper_mark_eV": -12.2}, "Pb 6s": {"electrons_per_atom": 2.0, "centre_eV": -6.78, "lower_mark_eV": -8.3, "upper_mark_eV": -1.1}, "Pb 6p": {"electrons_per_atom": 1.4, "centre_eV": null, "lower_mark_eV": null, "upper_mark_eV": -1.7}, "Br 4p": {"electrons_per_atom": 5.6, "centre_eV": -1.72, "lower_mark_eV": -2.9, "upper_mark_eV": -1.0}}, "shares_within_0.3_eV_of_the_valence_band_top_percent": {"Br 4p": 71, "Pb 6s": 23, "Pb 6p": 5, "the rest": 1}, "shares_within_0.3_eV_of_the_conduction_band_bottom_percent": {"Pb 6p": 85, "Br 4p": 5, "the rest": 10}, "shares_of_the_highest_filled_state_percent": {"Br 4p": 73, "Pb 6s": 25, "Pb 6p": 2, "the rest": 1}, "shares_of_the_lowest_empty_state_percent": {"Pb 6p": 88, "Br 4p": 2, "the rest": 11}}, "ground_state": {"method": "r²SCAN+rVV10", "program": "our DFT code", "energy_above_hull_meV_per_atom": 62, "magnetic_order": "none"}, "notes_on_the_results": {"notes": ["Part of Pb 6p lies far down, among the s bands, which pull its lower mark down to −14.0 eV, and can pull its centre too, which comes out at −3.91 eV, so neither is given as a value.", "The highest energy at which Cs 5p holds most of the states is −7.44 eV, with no empty range between that and the next filled states. The highest energy at which K 3p holds most of the states is −12.09 eV, and the next band begins 4.05 eV above that.", "The remaining notes are on the crystal's structure and ground state.", "The crystal's relaxation moved far from the starting structure."]}, "run_times": {"this_property": ["Our DFT code, r²SCAN+rVV10 single point with density of states (12 atoms, 5×5×5 k-mesh, 10×10×10 k-mesh for the density of states): 1.9 min on 16 vCPUs (Intel Xeon)."]}}